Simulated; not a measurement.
{"formula": "Ag3OsCl8", "space_group": "C222", "property": "magnetic ground state among collinear orders", "method": {"name": "r²SCAN+rVV10", "program": "dft", "known_error": "On insulators without a U in our tests, it told rightly whether a magnet has a net moment or is an antiferromagnet in 124 of 135, missed measured ordered moments by 0.4 μB on average, and gave an order to 9 of 22 that really have none. Its competing phases and elements may have used any of our builds. Put on one zero, their energies agreed within 0.13 meV per atom in nine of ten, but about one magnetic run in fifty ended in another state."}, "notes": ["The moments are spins alone, and a site's is that within a sphere whose radius is about 0.4 of its atom's shortest bond. That holds only a third to three quarters of a 4d or 5d ion's spin.", "A label such as Cl2 counts that element's sites, in the structure's order.", "The values with spin–orbit coupling rest on a further run, with no atom moved and the spins started along c. All the others leave it out.", "The ground state's two gaps alone don't show whether spin–orbit coupling has inverted the bands.", "Without a U, the gap in r²SCAN+rVV10 of a compound with moments on an open d shell can be several times too narrow.", "The magnetic orders were compared without spin–orbit coupling, which is strong on Os, and can change which is lowest."], "caution": "Some of these results are doubtful; see the notes after them.", "structure": {"cell": {"a": 7.044, "b": 10.63, "c": 7.894}, "sites": [["Ag", "2a", 0, 0, 0], ["Ag", "4k", 0.25, 0.25, 0.7657], ["Os", "2d", 0, 0, 0.5], ["Cl", "4g", 0, 0.2325, 0], ["Cl", "4h", 0, 0.219, 0.5], ["Cl", "8l", 0.2345, -0.0033, 0.7063]], "relaxed_in": "r²SCAN+rVV10", "starting_structure": "a calculated one from the Alexandria database"}, "values": {"magnetic_order": "antiferromagnetic", "kind_of_order_is_decided_in_this_method": true, "net_moment_μB_per_formula_unit": 0.0, "site_moments_μB": {"Os": [1.25, -1.25], "Cl2": [0.04, -0.04], "Cl3": [0.08, -0.08]}, "with_spin_orbit": {"sizes_of_spin_moments_μB": {"Os": 1.15}}, "without_it_on_the_same_k_points": {"sizes_of_spin_moments_μB": {"Os": 1.25}}, "list_of_orders": [{"order": "the ground state's order (spins opposed in all of the Os–Os pairs at 6.37 Å and all at 7.87 Å)", "energy_meV_per_magnetic_atom": -21}, {"order": "spins opposed in half of the Os–Os pairs at 6.37 Å and all at 7.87 Å", "energy_meV_per_magnetic_atom": -17.7}, {"order": "spins opposed in half of the Os–Os pairs at 6.37 Å and none at 7.87 Å", "energy_meV_per_magnetic_atom": -8.0}, {"order": "spins opposed in none of the Os–Os pairs at 6.37 Å and all at 7.87 Å", "energy_meV_per_magnetic_atom": -5.4}, {"order": "parallel spins", "energy_meV_per_magnetic_atom": 0}]}, "ground_state": {"method": "r²SCAN+rVV10", "program": "dft", "energy_above_hull_meV_per_atom": 39}, "notes_on_the_results": {"notes": ["By their coarse meshes of k-points, the list's energies can be several meV off.", "Spins are opposed in all of the Os–Os pairs at 6.38 Å and in none at 7.04 Å. With its spins parallel, the net moment is 2.55 μB per formula unit, which counts the spin outside the spheres too.", "This is the lowest state found from 13 collinear starts. The list's distances and energies, per Os, are from rougher runs with fewer k-points, on the structure relaxed from parallel spins. With the two compared states relaxed and with the full k-points, this state lies 19.9 meV per Os below parallel spins. The list leaves out further states, from +3.5 up."]}}